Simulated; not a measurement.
{"formula": "Ag5MnTe6", "space_group": "C2/m", "property": "plasma frequency and Fermi velocity", "method": {"name": "r²SCAN+rVV10", "program": "The DFT code and BoltzTraP2 26.3.1", "known_error": "In our tests on 28 metals, its plasma frequencies missed the measured ones by 13% in the median and were mostly too high, most of all in the magnets Fe and FeSn, at 1.7 and 2.6 times the measured."}, "notes": ["BoltzTraP2 interpolated the bands from 4319 irreducible k-points. The sums over the Fermi surface are at 300 K, without spin–orbit coupling. The plasma frequency is Drude's, unscreened. All electrons are taken to have one mean free path λ, which isn't calculated. Correlations that make electrons heavier are left out.", "These are the figures of the magnetic order that is given, and can change much with that order.", "The remaining notes are on the crystal's structure and ground state.", "r²SCAN+rVV10 can give a metal moments that are too large, or that the real one lacks, and can choose the wrong order."], "values": {"plasma_frequency_eV": 4.41, "rms_fermi_velocity_1e5_m_per_s": 6.12, "resistivity_times_mean_free_path_1e-16_ohm_m2": 16.8, "lowest_plasma_frequency_eV": 4.06, "highest_plasma_frequency_eV": 4.85, "resistivity_times_mean_free_path_along_best_axis_1e-16_ohm_m2": 14.3, "resistivity_times_mean_free_path_along_worst_axis_1e-16_ohm_m2": 18.8, "spin_polarisation_of_current_percent": 43}, "structure": {"cell": {"a": 7.077, "b": 12.287, "c": 7.13, "beta": 110.04}, "sites": [["Ag", "2a", 0, 0, 0], ["Ag", "4g", 0, 0.3366, 0], ["Ag", "4h", 0, 0.1694, 0.5], ["Mn", "2d", 0, 0.5, 0.5], ["Te", "4i", 0.2539, 0, 0.7285], ["Te", "8j", 0.2384, 0.3395, 0.7507]], "relaxed_in": "r²SCAN+rVV10", "starting_structure": "a calculated one from the Alexandria database"}, "ground_state": {"method": "r²SCAN+rVV10", "program": "dft", "energy_above_hull_meV_per_atom": 42, "magnetic_order": "ferromagnetic"}, "notes_on_the_results": {"notes": ["The plasma frequency is 4.85 eV at 2° from [101], 4.28 along b and 4.06 at 2° from [10−1], with a root mean square of 4.41.", "The resistivity times λ is 14.3 × 10⁻¹⁶ Ω m² at 4° from [101], 18.0 along b and 18.8 at 4° from [10−1], with a harmonic mean of 16.8.", "The mean plasma frequency is 3.73 eV for the majority spin and 2.35 eV for the minority spin, which add in squares. In these sums the two spins have 0.26 and 0.23 states per eV and atom, with root-mean-square velocities of 7.11 and 4.76 × 10⁵ m/s. With one relaxation time, the current's spin polarisation is 43%, in favour of the majority spin."]}, "run_times": {"this_property": ["r²SCAN+rVV10 single point with band energies, 22 runs (12 atoms, 320 k-points, spin-polarised): from 53 s (bands at 432 k-points) to 2.9 min (bands at 320 k-points) on 16 vCPUs, summing to 41 min.", "BoltzTraP2, band interpolation and Boltzmann transport, 4 runs (12 atoms): from 10 s (11 bands, 88 irreducible k-points) to 29 s (12 bands, 1,573 irreducible k-points) on 4 vCPUs (AMD EPYC), summing to 67 s.", "BoltzTraP2, band interpolation and Boltzmann transport (12 atoms, 12 bands, 4,319 irreducible k-points): 48 s on 32 vCPUs (AMD EPYC).", "Together these used 12 vCPU-hours."]}}